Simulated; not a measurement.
{"formula": "Y6GeSe5", "space_group": "C2/m", "property": "Bader charges", "method": {"name": "r²SCAN, with Bader's analysis of the density", "program": "our DFT code", "known_error": "In our tests on over 100 crystals, our DFT code's and VASP's mean charges of an element differed by 0.01 e in the median, and by about 0.3 e at most, in perchlorates, where our DFT code's match a calculation with all the electrons."}, "notes": ["A Bader charge is not an oxidation state: in a salt it's usually smaller, and in an alloy it also counts how the atoms share the space.", "Our own script averages the atoms' charges, and gives any maximum of the density on a bond between two like atoms of a non-metal or metalloid to those atoms.", "Electrons between the atoms, as in an electride, count as an atom's unless the density has a maximum there."], "values": {"mean_charges_e": {"Y": 1.71, "Ge": -2.28, "Se": -1.6}, "mean_basin_volumes_Å3": {"Y": 16.2, "Ge": 34.0, "Se": 32.1}}, "structure": {"cell": {"a": 7.102, "b": 12.283, "c": 7.085, "beta": 109.45}, "sites": [["Y", "4i", 0.2406, 0, 0.7561], ["Y", "8j", 0.2417, 0.1617, 0.2428], ["Ge", "2a", 0, 0, 0], ["Se", "2d", 0, 0.5, 0.5], ["Se", "4g", 0, 0.3338, 0], ["Se", "4h", 0, 0.1701, 0.5]], "relaxed_in": "r²SCAN", "starting_structure": "a calculated one from the Alexandria database"}, "ground_state": {"method": "r²SCAN", "program": "our DFT code", "energy_above_hull_meV_per_atom": 0, "magnetic_order": "none"}, "run_times": {"this_property": ["Our DFT code, r²SCAN single point with Bader charges (12 atoms, 288 k-points): 14 s on 16 vCPUs (AMD EPYC)."]}}